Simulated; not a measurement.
{"formula": "YAlS3", "space_group": "Pnma", "property": "lattice thermal conductivity", "of": {"temperature_K": 600}, "method": {"name": "the phonons' Boltzmann equation with three-phonon, four-phonon and isotope scattering, and wave-like tunnelling between branches, on forces from r²SCAN", "program": "The DFT code, phono3py 4.13 and FourPhonon 1.3, with our own scripts for the force constants", "known_error": "In our test of r²SCAN near 300 K on 7 crystals with such strongly damped phonons, it was typically a factor of 1.4 from the measured value, and mostly too low."}, "notes": ["The crystal is taken as perfectly ordered, and any mixing of its elements on one kind of site, as in a solid solution, would usually lower the conductivity, and greatly if their masses differ widely.", "The conductivity is a mean over directions, for the perfect lattice as it is at 0 K, whether or not that survives to this temperature.", "The force constants were fitted to the forces in 70 randomly displaced supercells, with Born charges found by perturbation theory with r²SCAN.", "The strongest bonds set the cubic forces' share, which says little of a loosely held atom.", "The carriers' medians are weighted by the heat that each mode carries, and that of the free path needn't be the product of the other two. These medians follow whichever modes still carry the heat, so more scattering can raise them.", "Branches are counted from the lowest at each wavevector.", "The phonons' mesh has 315 wavevectors, and a listed mode's share of the heat is that of all its equivalent wavevectors together. The modes nearest Γ also stand for the longer waves that the mesh misses, so their shares, and those of the lowest frequencies, depend on the mesh. The four-phonon rates are sampled at random, so the lifetime and share of a mode that is scattered mostly that way can be far off.", "Tunnelling between branches is in the conductivity, and is left out of the shares of the heat and of the medians.", "An element's sites are numbered in the order in which the structure lists them.", "Wavevectors q are in the reciprocal axes of the conventional cell.", "The remaining notes are on the crystal's structure and ground state.", "The gap in r²SCAN is typically 20 to 30% too narrow, by our tests."], "caution": "Some of these results are doubtful; see the notes after them.", "values": {"conductivity_W_per_m_K": 1.4, "conductivity_by_axis_W_per_m_K": {"a": 1.5, "b": 1.5, "c": 1.3}, "isotopically_pure_conductivity_W_per_m_K": 1.4, "conductivity_in_100_nm_grains_W_per_m_K": 1.3, "conductivity_by_axis_within_one_100_nm_grain_W_per_m_K": {"a": 1.4, "b": 1.4, "c": 1.2}, "frequency_below_which_heat_is_carried_in_100_nm_grains_cm-1": {"50%": 70, "90%": 286}, "percent_of_heat_by_the_lowest_three_branches_in_100_nm_grains": 51, "lattice_thermal_diffusivity_mm2_per_s": 0.69, "isochoric_heat_capacity_MJ_per_m3_K": 2.09, "heat_carriers": {"median_free_path_nm": 5.5, "median_speed_km_per_s": 2.8, "median_lifetime_ps": 1.9, "percent_of_heat_capacity_that_carries_half_the_heat": 0.82}, "frequency_below_which_heat_is_carried_cm-1": {"50%": 63, "90%": 277}, "percent_of_heat_by_frequency_cm-1": {"0 to 50": 39, "50 to 100": 27, "100 to 150": 7, "150 to 200": 10, "200 to 250": 6, "250 to 300": 6, "300 to 350": 4, "over 350": 3}, "percent_of_heat_by_branch": {"1": 17, "2": 21, "3": 20, "4": 4, "5": 2, "6": 1, "7 to 60": 36}, "modes_that_carry_the_most_heat": [{"branch": 3, "at": "q = (0, 0, 1/9)", "equivalent_wavevectors": 2, "frequency_cm-1": 36, "speed_km_per_s": 5.8, "lifetime_ps": 15, "percent_of_heat": 6.2}, {"branch": 3, "at": "q = (1/7, 1/5, 0)", "equivalent_wavevectors": 4, "frequency_cm-1": 66, "speed_km_per_s": 5.9, "lifetime_ps": 3.2, "percent_of_heat": 2.9}, {"branch": 2, "at": "q = (1/7, 0, 0)", "equivalent_wavevectors": 2, "frequency_cm-1": 29, "speed_km_per_s": 4.0, "lifetime_ps": 11, "percent_of_heat": 2.8}, {"branch": 3, "at": "q = (1/7, 0, 0)", "equivalent_wavevectors": 2, "frequency_cm-1": 46, "speed_km_per_s": 6.3, "lifetime_ps": 4.3, "percent_of_heat": 2.7}, {"branch": 2, "at": "q = (0, 1/5, 0)", "equivalent_wavevectors": 2, "frequency_cm-1": 30, "speed_km_per_s": 4.0, "lifetime_ps": 9.6, "percent_of_heat": 2.5}, {"branch": 1, "at": "q = (1/7, 0, 1/9)", "equivalent_wavevectors": 4, "frequency_cm-1": 30, "speed_km_per_s": 3.1, "lifetime_ps": 9.5, "percent_of_heat": 2.3}, {"branch": 3, "at": "q = (1/7, 0, 1/9)", "equivalent_wavevectors": 4, "frequency_cm-1": 58, "speed_km_per_s": 6.0, "lifetime_ps": 2.5, "percent_of_heat": 2.2}, {"branch": 3, "at": "q = (0, 1/5, 0)", "equivalent_wavevectors": 2, "frequency_cm-1": 44, "speed_km_per_s": 5.4, "lifetime_ps": 4.1, "percent_of_heat": 2.0}], "heat_capacity_weighted_anharmonic_linewidth_percent_of_frequency": 6.7, "cubic_forces_at_classical_thermal_displacements_percent_of_harmonic": 23, "four_phonon_percent_of_heat_carrying_phonons_scattering": 17, "tunnelling_percent_of_conductivity": 42}, "structure": {"cell": {"a": 6.794, "b": 9.048, "c": 6.255}, "sites": [["Y", "4c", 0.1012, 0.25, 0.4641], ["Al", "4a", 0, 0, 0], ["S", "4c", 0.4713, 0.25, 0.6239], ["S", "8d", 0.1841, 0.5578, 0.6836]], "relaxed_in": "r²SCAN", "starting_structure": "a calculated one from the Alexandria database"}, "ground_state": {"method": "r²SCAN", "program": "dft", "energy_above_hull_meV_per_atom": 46, "magnetic_order": "none"}, "notes_on_the_results": {"notes": ["The conductivity would be 13% higher without four-phonon scattering, and unchanged in the relaxation-time approximation.", "Our own correction for the longest sound waves, which phono3py's mesh samples poorly, gives 9% of the conductivity.", "The grains' walls are taken to scatter every phonon. The conductivity in grains includes 0.60 W/(m K) of tunnelling, which was calculated again with the walls' scattering added to the modes' widths. The values by axis within one grain include tunnelling.", "Tunnelling isn't calculated again for the mean values without four-phonon scattering and with one isotope of each element, but is held at 0.60 W/(m K).", "By the fitted force constants, the lowest optical mode at Γ is 62 cm⁻¹, with 54% of its kinetic energy on Y and 38% on S (36% on S2); and the lowest mode of the waves that double the cell, at q = (0, 1/2, 0), is 55 cm⁻¹, moving the atoms mostly along c, with 49% of its kinetic energy on Y, 39% on S (29% on S2 and 11% on S1) and 12% on Al. A mode can be low because its atoms are heavy, so these shares needn't show which atom is held most loosely.", "At 600 K its phonons are strongly damped. Heat then also shifts their frequencies, which is left out, and can change the value by a third or more.", "A separate calculation of its harmonic spectrum, by frozen waves, found no imaginary mode at its own wavevectors.", "The remaining notes are on the crystal's structure and ground state.", "Another structure of this formula, one from Alexandria in space group Ama2, lies 8 meV per atom below the crystal."]}, "run_times": {"this_property": ["Drawing of randomly displaced supercells: 2 s on 4 vCPUs (Intel Xeon).", "r²SCAN single point, 74 runs: from 7 s (80 atoms, 4 k-points) to 40 s (100 atoms, 2×2×2 k-mesh) on 16 vCPUs (AMD EPYC), summing to 19 min.", "r²SCAN DFPT permittivity and Born charges with their ground state (20 atoms, 36 k-points, further k-points of its own for the field's response): 12 s on 16 vCPUs (AMD EPYC).", "phono3py and FourPhonon, phonon Boltzmann transport with three-phonon scattering and randomly sampled four-phonon processes, after a fit of force constants to given forces (20 atoms, 315 three-phonon q-points): 4.1 min on 16 vCPUs (AMD EPYC).", "Together these used 6.1 vCPU-hours."]}}